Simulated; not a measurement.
{"material": "amorphous Sn₈₀Si₁₂W₈ oxide", "nominal_atomic_percent": {"O": 67.53, "Si": 3.9, "Sn": 25.97, "W": 2.6}, "how_its_cells_were_made": "The learned potential PET-MAD-S 1.6 cooled 6 melts of about 100 atoms (starting temperature 3300 to 3800 K) at 72 to 83 K/ps, with its pressure corrected to DFT's, to 45% of their starting temperature, and then to 300 K in a few ps. VASP, in r²SCAN+rVV10 without spin, then relaxed each glass's atoms and volume at 0 K. Springs kept the hot anions from pairing. So fast a quench leaves more disorder than a real glass has, and the composition may really crystallise or unmix.", "cell": "Number 3 of 6. One cell's values scatter about the glass's.", "atoms_in_the_cell": {"O": 69, "Si": 4, "Sn": 26, "W": 3}, "structure": {"method": "A learned potential's quench, last relaxed in r²SCAN+rVV10 by our DFT code.", "cubic_cell_side_angstrom": 11.04, "positions_angstrom": {"O": [[9.44, 9.02, 2.99], [4.65, 9.11, 7.53], [1.0, 6.09, 4.24], [8.55, 7.04, 7.62], [7.93, 5.07, 0.25], [5.93, 5.15, 1.67], [1.71, 0.0, 4.41], [7.28, 7.77, 9.65], [9.29, 4.29, 8.86], [4.04, 0.17, 5.75], [4.08, 0.65, 2.81], [3.71, 7.45, 5.43], [5.87, 3.04, 6.43], [1.68, 2.41, 2.62], [1.2, 6.28, 9.89], [3.37, 4.69, 2.53], [7.05, 7.59, 5.59], [1.18, 8.58, 3.04], [2.9, 9.29, 1.03], [0.61, 10.56, 9.86], [6.22, 10.26, 1.16], [9.49, 6.45, 5.12], [10.74, 9.08, 5.08], [6.74, 10.05, 8.61], [0.88, 3.22, 8.43], [10.33, 3.47, 3.24], [0.52, 10.73, 1.55], [0.37, 8.24, 0.61], [7.56, 2.75, 1.69], [7.46, 0.41, 3.66], [7.89, 4.94, 6.13], [3.05, 0.87, 0.14], [9.97, 1.7, 9.72], [9.8, 6.78, 10.2], [4.18, 6.92, 8.57], [10.57, 8.55, 7.8], [7.04, 7.66, 2.66], [5.05, 7.56, 0.23], [2.07, 6.73, 1.39], [6.56, 0.38, 6.07], [7.92, 4.82, 3.57], [2.17, 8.67, 9.1], [8.72, 0.09, 1.46], [1.68, 9.33, 6.52], [3.48, 3.97, 8.09], [9.12, 10.11, 6.73], [9.91, 6.35, 2.16], [5.29, 5.59, 4.5], [5.18, 1.59, 8.69], [5.31, 2.56, 3.89], [9.09, 1.97, 7.16], [2.9, 4.2, 5.11], [1.96, 2.1, 6.14], [9.97, 0.74, 4.24], [4.51, 10.09, 10.02], [5.81, 9.55, 3.88], [6.41, 5.24, 8.57], [6.64, 3.1, 10.06], [4.04, 7.26, 2.93], [9.44, 9.57, 10.05], [10.36, 2.01, 1.34], [3.95, 4.86, 10.75], [10.78, 3.91, 6.36], [0.31, 0.18, 6.79], [1.98, 6.05, 7.36], [0.61, 4.24, 0.94], [2.93, 0.27, 7.92], [8.23, 2.61, 4.68], [4.87, 2.69, 1.1]], "Si": [[8.15, 6.57, 6.12], [1.75, 8.35, 1.52], [10.96, 9.61, 6.62], [0.36, 3.09, 2.03]], "Sn": [[4.35, 10.7, 1.02], [8.89, 1.72, 2.77], [4.11, 6.16, 1.22], [5.46, 0.48, 4.32], [8.09, 5.91, 9.39], [3.61, 2.72, 2.72], [5.48, 3.49, 8.27], [8.49, 0.73, 5.71], [7.87, 6.03, 2.0], [7.55, 9.68, 2.49], [3.01, 5.92, 4.18], [0.15, 6.08, 0.53], [0.21, 8.4, 9.66], [5.51, 7.62, 4.32], [10.65, 7.44, 3.81], [6.41, 4.02, 4.86], [10.25, 0.18, 0.13], [2.98, 7.95, 7.24], [5.22, 11.03, 7.63], [8.41, 9.07, 8.4], [2.91, 5.53, 9.22], [2.57, 10.64, 9.74], [9.52, 4.3, 4.89], [5.36, 8.34, 9.48], [0.09, 10.34, 3.4], [1.8, 4.08, 6.72]], "W": [[2.14, 0.36, 6.14], [6.37, 3.57, 0.68], [10.15, 2.84, 8.36]]}}, "density": {"method": "The volume that VASP's r²SCAN+rVV10 gave after the learned potential's quench.", "known_error": "It was 4% from the measured density (root mean square) in 45 oxide glasses and dense films.", "g_per_cm3": 5.99}, "thermal_conductivity": {"method": "Calculated by the harmonic theory of Allen and Feldman, in r²SCAN+rVV10 without spin, by our plane-wave PAW DFT code. That relaxed the cell's atoms again at its volume, to 0.003 eV/Å, and found its force constants by perturbation theory, at 500 eV and Γ. They were interpolated to 4×4×4 wavevectors, with the long-ranged forces of the Born charges. A mode's diffusivity sums its couplings to the others by the heat flux, and we gave that sum's delta function a Gaussian's standard deviation of 1.1 meV, which is four spacings of the lower half of the modes. The modes have Bose–Einstein statistics, and the structure is frozen at every temperature. Anharmonicity, the long free paths of sound waves, any electrons' heat and a film's interfaces are left out.", "known_error": "It usually reads low, and it failed its check on films. For about 55 bulk oxide glasses at room temperature, it gave a median 0.8 of the measured value, and 0.65 to 1.1 for eight in ten. About a quarter of those were measured as diffusivities, which we multiplied by our own heat capacities. For 19 oxide and nitride films the median was 0.8 too, but that range was 0.5 to 1.6, and it predicted the changes between one laboratory's films no better than assuming none. In–Zn and In–Ga–Zn oxides read 0.45 to 0.75, and no oxide of Hf or Zr could be checked. Other temperatures are nearly unchecked, and the cold values can be much lower still, as Si₃N₄'s was at 100 K.", "at_300_k_w_per_m_k": 0.7, "along_x_y_and_z_at_300_k_w_per_m_k": [0.727, 0.666, 0.708], "by_temperature_w_per_m_k": {"100 K": 0.389, "150 K": 0.516, "200 K": 0.601, "250 K": 0.659, "300 K": 0.7, "400 K": 0.752, "500 K": 0.781, "600 K": 0.798}}, "dielectric_response": {"method": "Perturbation theory in r²SCAN+rVV10 by our DFT code, on a shifted 2×2×2 mesh, with the ions' part from the harmonic modes at Γ. One soft mode can dominate that part in a cell.", "known_error": "These weren't themselves checked against measurements. In 356 oxide cells both constants were a median 2% above those of a method in VASP, whose static constant erred by about 25% against measured oxides. That one was 1.6 to 1.8 times too high for five of nine films with much La or Zr, and only 0.4 to 0.6 of the four highest measured constants, those of Nb₂O₅, SrTa₂O₆, LaLuO₃ and a bismuth borate.", "electronic_dielectric_constant": 3.95, "static_dielectric_constant": 12.6, "mean_born_charges_e": {"O": -2.03, "Si": 3.5, "Sn": 4.2, "W": 5.54}}, "run_times": ["r²SCAN+rVV10 relaxation, perturbation theory with a field and Allen–Feldman sums in our DFT code (102 atoms): 563 s on 16 vCPUs (AMD EPYC)."]}